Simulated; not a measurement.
{"formula": "Cu2WS4", "space_group": "I-42m", "property": "Seebeck coefficient against doping and temperature", "of": {"carriers": "holes"}, "method": {"name": "Boltzmann equation at a constant relaxation time, on r²SCAN's bands with spin–orbit coupling and without rVV10", "program": "The DFT code and BoltzTraP2 26.3.1"}, "notes": ["BoltzTraP2 interpolated the bands from 132 k-points that symmetry leaves distinct, and misses further points near the edges by about 2 meV.", "Each mass is that of one parabolic band with as many holes and the same conductivity or Seebeck coefficient.", "The values without an axis are for grains of all orientations side by side.", "While one sign of carrier conducts, the coefficient depends on how the relaxation time changes with energy, and not on its length. The second set of values has scattering in proportion to the density of states, which in doped crystals missed measurements by more, nearly always falling short, and sometimes had the wrong sign.", "Doping only moves the Fermi level in the static crystal's bands, which is crude at 10²¹ per cm³. Phonon drag and polarons are left out, and whether the crystal can be so doped or so heated isn't calculated.", "The remaining notes are on the crystal's structure and ground state.", "r²SCAN+rVV10 puts Cu's and Ag's filled d levels too high, so such a compound's gap is typically 0.6 to 1.1 eV too narrow, and can close."], "caution": "Some of these results are doubtful; see the notes after them.", "structure": {"cell": {"a": 5.393, "c": 10.119}, "sites": [["Cu", "4c", 0, 0.5, 0], ["W", "2a", 0, 0, 0], ["S", "8i", 0.239, 0.239, 0.1274]], "relaxed_in": "r²SCAN+rVV10", "starting_structure": "a measured one from the Crystallography Open Database"}, "values": {"net_doping_per_cm3": [1e+18, 1e+19, 1e+20, 1e+21], "seebeck_coefficient_microvolt_per_K": {"300 K": [612, 416, 234, 90], "600 K": [722, 524, 328, 147], "900 K": [772, 574, 377, 187]}, "seebeck_coefficient_with_scattering_by_density_of_states_microvolt_per_K": {"300 K": [518, 322, 146, 59], "600 K": [641, 443, 252, 94], "900 K": [702, 505, 309, 128]}, "seebeck_coefficient_by_axis_microvolt_per_K": {"a": {"300 K": [628, 431, 247, 90], "600 K": [728, 530, 333, 147], "900 K": [774, 576, 379, 187]}, "c": {"300 K": [562, 365, 182, 87], "600 K": [692, 494, 303, 146], "900 K": [760, 562, 366, 185]}}, "conductivity_over_relaxation_time_1e18_per_ohm_m_s": {"300 K": [0.021, 0.21, 2.0, 19], "600 K": [0.019, 0.19, 1.8, 17], "900 K": [0.016, 0.16, 1.6, 15]}, "conductivity_over_relaxation_time_by_axis_1e18_per_ohm_m_s": {"a": {"300 K": [0.024, 0.24, 2.4, 25], "600 K": [0.023, 0.23, 2.3, 22], "900 K": [0.02, 0.2, 2.0, 19]}, "c": {"300 K": [0.015, 0.15, 1.3, 7.3], "600 K": [0.0093, 0.092, 0.88, 7.1], "900 K": [0.0072, 0.072, 0.71, 6.2]}}, "undoped_seebeck_coefficient_microvolt_per_K": {"900 K": 408}, "undoped_seebeck_coefficient_with_scattering_by_density_of_states_microvolt_per_K": {"900 K": 324}, "undoped_seebeck_coefficient_by_axis_microvolt_per_K": {"a": {"900 K": 425}, "c": {"900 K": 318}}, "undoped_conductivity_over_relaxation_time_1e18_per_ohm_m_s": {"900 K": 0.00056}, "undoped_conductivity_over_relaxation_time_by_axis_1e18_per_ohm_m_s": {"a": {"900 K": 0.00071}, "c": {"900 K": 0.00027}}, "undoped_carriers_of_each_sign_per_cm3": {"900 K": 2.4e+16}, "fermi_level_below_the_valence_band_top_eV": {"300 K": [-0.11, -0.05, 0.02, 0.12], "600 K": [-0.29, -0.18, -0.05, 0.1], "900 K": [-0.5, -0.32, -0.14, 0.06]}, "conductivity_mass_in_electron_masses": {"300 K": [1.3, 1.3, 1.4, 1.5], "600 K": [1.5, 1.5, 1.5, 1.7], "900 K": [1.8, 1.8, 1.8, 1.9]}, "seebeck_mass_in_electron_masses": {"300 K": [2.5, 2.5, 2.8, 3.2], "600 K": [2.9, 2.9, 3.0, 3.0], "900 K": [2.9, 2.9, 2.9, 2.8]}, "highest_power_factor_over_relaxation_time_1e10_W_per_m_K2_s": {"300 K": 17, "600 K": 37, "900 K": 51}, "doping_at_that_power_factor_per_cm3": {"300 K": 5e+20, "600 K": 9e+20, "900 K": 1e+21}, "seebeck_coefficient_at_that_power_factor_microvolt_per_K": {"300 K": 127, "600 K": 158, "900 K": 187}, "gap_of_these_bands_eV": 1.6}, "ground_state": {"method": "r²SCAN+rVV10", "program": "dft", "energy_above_hull_meV_per_atom": 39, "magnetic_order": "none"}, "notes_on_the_results": {"notes": ["The bands have a gap of 1.60 eV, against a gap of 1.63 eV without spin–orbit coupling.", "Within 0.3 eV of their top, the valence bands have maxima at the zone-boundary point k = (0.5, 0.5, 0) (2 valleys) and at the zone-boundary point k = (0.5, 0.5, 0) (2 valleys, 0.07 eV lower). Here k is in the reciprocal axes of the conventional cell. Valleys with a barrier of under 15 meV between them count as one.", "The undoped values hang on the gap, and the coefficient above all on the assumption that electrons and holes have the same relaxation time. At 900 K they hold only for a perfect crystal, since a real one's defects can outnumber so few carriers. At 300 and 600 K the gap is too wide for the sums to give them.", "The highest power factor is sought among the dopings of 10¹⁷ to 10²¹ per cm³ that give the coefficient the carriers' own sign, and leave the Fermi level within 0.5 eV of the gap. At 900 K it is still rising at one of those limits."], "on_the_method": {"known_error": "In our only tests with gaps over 1 eV in r²SCAN, on three oxides and TiCoSb, whose gaps reach 2.2 eV, it fell short of all 14 measured coefficients, typically by a third."}}, "run_times": {"this_property": ["r²SCAN single point, 2 runs (7 atoms): 7 s (75 k-points) and 10 s (245 k-points) on 4 vCPUs (AMD EPYC).", "r²SCAN single point with band energies, 3 runs (7 atoms, 75 k-points): from 9 s (bands at 12 k-points) to 14 s (bands at 63 k-points) on 4 vCPUs (AMD EPYC), summing to 34 s.", "r²SCAN+SOC single point with band energies, 3 runs (7 atoms, 75 k-points): from 11 s (bands at 30 k-points) to 20 s (bands at 100 k-points) on 16 vCPUs (AMD EPYC), summing to 48 s.", "BoltzTraP2, band interpolation and Boltzmann transport (7 atoms, 18 bands, 132 irreducible k-points): 9 s on 4 vCPUs (AMD EPYC).", "BoltzTraP2, band interpolation and search for valleys (7 atoms, 18 bands, 132 irreducible k-points): 5 s on 4 vCPUs (AMD EPYC).", "Together these used 17 vCPU-minutes."]}}